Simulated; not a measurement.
{"film": "amorphous SiO₂", "guest": "Ag", "charge": "+1", "method": "Plane-wave PAW DFT in our DFT code, at Γ, in fixed periodic cells with one added atom of the guest. Many starts were proposed by a learned potential, and r²SCAN found every structure here, with a cutoff of 330 eV, coarse grids and a held total spin. Energies are single points at those structures, with a free spin and the program's search for lower electronic states, in r²SCAN, r²SCAN+rVV10 and PBEsol at 570 eV, and in HSE06 and DD-PBE0 at 510 eV. (The cutoffs are smooth, and the program's warnings quote their upper ends, 10% higher.) Another method may prefer another site, spin or path than r²SCAN's. DD-PBE0 is PBE0 with 1/ε∞ of exact exchange, here 0.47. A full shell with a wide gap was tested for a magnetic state only in r²SCAN. There is no spin–orbit coupling, and no thermal or zero-point term. A cell's highest filled and lowest empty Kohn–Sham levels are given where they lie at the guest, shifted for its images, which can put them outside the gap.", "cells": "The film is modelled by 6 periodic cells, with no surface, which were chosen from 12 for a low energy, a wide gap and few dangling bonds. First the learned potential PET-MAD-S 1.6 quenched them from the melt at a median rate of about 80 K/ps, with springs to keep hot anions from pairing. r²SCAN, in an earlier build of our DFT code, then aged each by keeping whichever of over 100 local disturbances lowered it, and r²SCAN+rVV10 relaxed it to zero stress. This record uses 4 of them.", "check_against_measurements": "This missed its check. In SiO₂, r²SCAN's barriers of Na⁺ and Cu⁺ are 32% and 19% under those from transit times in thermal oxide: 0.66 eV (Stagg, Appl. Phys. Lett., 1977) and 0.93 ± 0.2 eV (Shacham-Diamand et al., J. Electrochem. Soc., 1993, where the charge is our assumption). Ag⁺'s and Cs⁺'s are 56% and 35% under measurements that may include an ion's injection or its release from a trap.", "known_errors": "Cells' barriers scatter by a median 21% of their mean. A missed chain leaves a barrier too high, and a missed site too low. Searched twice as hard from another seed, 11 barriers under 2.8 eV moved by a mean of 7% (37% at worst). Higher ones are usually too high: 11 moved by a mean of 12% (39% at worst), mostly downwards. The RPA, at r²SCAN's structures, differed from 113 full shells' barriers by a mean of 4%, and VASP's r²SCAN from 14 barriers by 1%. In cells four times as large, 9 barriers at charge +1 moved by a mean of 1.4%, and 3 other saddles weren't found again. Real films have rarer and deeper traps, and other defects, than a few small cells do.", "film_alone": {"atoms_in_a_cell": {"O": 72, "Si": 36}, "density_g_per_cm3": 2.24, "r²SCAN_permittivity_at_Γ_as_a_median_of_three_cells": {"static": 3.82, "optical": 2.14}, "gap_at_Γ_eV": {"r²SCAN": 6.39, "r²SCAN+rVV10": 6.27, "PBEsol": 5.66, "HSE06": 7.5, "DD-PBE0": 10.58}}, "definitions": "A cell's barrier is the highest top on the lowest chain of hops found that takes the guest from its lowest site to a site at least 10 Å away, and counts from the lowest site. The search, in r²SCAN, pulled the guest from the low sites in many directions, ran elastic bands between some of them, converged the saddles that mattered, and relaxed to both sides of each. The other methods were run only at the first site and r²SCAN's one or two highest tops, so they can miss their own highest. It's that atom's own barrier, with no field and no other defect. The charge is the whole cell's, and the barrier has no correction for its images. The film's strain energy is that of its atoms as they stand, with the guest taken away, over the untouched film. Its lasting change compares the last site with the first, each emptied and relaxed. Two of the film's atoms count as bonded up to 0.33 Å over their covalent radii's sum, unless both are Si, Ge, B or P and they share two or more N, O or C neighbours. A bond is listed as broken or made only if their distance also changes by over 0.5 Å, and a metal's contacts with metals, Si or Ge aren't listed.", "this_charge's_mean_energy_over_the_stablest_at_mid-gap_eV": {"r²SCAN": 0.0, "HSE06": 0.0}, "mean_barrier_eV": {"r²SCAN": 0.55, "r²SCAN+rVV10": 0.58, "PBEsol": 0.5, "HSE06": 0.48, "DD-PBE0": 0.55}, "methods_spread_percent_of_r²SCAN's": 18, "methods_agree_on_the_cells'_order": true, "rates": {"about": "log₁₀ of the rate a second of such a move, from each method's mean barrier, with an assumed prefactor of 10¹³ a second, no field, and the film and the charge unchanged. An error of 0.2 eV is 1.5 powers of ten at 400 °C.", "100 °C": {"r²SCAN": 5.6, "r²SCAN+rVV10": 5.2, "PBEsol": 6.2, "HSE06": 6.5, "DD-PBE0": 5.6, "r²SCAN's_slowest_and_fastest_cells": [3.8, 7.0]}, "400 °C": {"r²SCAN": 8.9, "r²SCAN+rVV10": 8.7, "PBEsol": 9.3, "HSE06": 9.4, "DD-PBE0": 8.9, "r²SCAN's_slowest_and_fastest_cells": [7.9, 9.7]}}, "by_cell": {"cell 1": {"search": "196 pulls and 14 bands met 28 sites and 17 converged saddles, in 4,377 force calls, until nothing was left to try.", "barrier_eV": {"r²SCAN": 0.44, "r²SCAN+rVV10": 0.45, "PBEsol": 0.37, "HSE06": 0.42, "DD-PBE0": 0.49, "RPA on r²SCAN's orbitals, at Γ only, with a screening cutoff of 400 eV": 0.49}, "r²SCAN": {"lowest_site": {"film's_bonds_changed": "none", "neighbours_Å": "O 2.37, O 2.45, O 2.49, O 2.63, O 2.70", "guest's_Bader_charge_e": 0.75, "cell's_moment_μB": 0, "highest_filled_level": {"over_the_film's_valence_edge_eV": -0.52, "share_on_the_guest": 0.65}, "lowest_empty_level": {"over_the_film's_valence_edge_eV": 4.51, "share_on_the_guest": 0.42}, "film's_strain_energy_eV": 0.35, "atoms_within_3.6_Å_of_the_guest_xyz": "O -1.62 -1.62 -0.62; O 0.44 1.75 -1.65; O 2.49 -0.12 0.13; O 1.18 -0.22 2.34; O -1.39 -0.28 2.29; Si 2.67 -0.41 1.72; Si -2.98 -0.75 -0.97; O -2.44 0.26 -2.11; O -3.28 -0.03 0.44; Si -0.12 -0.18 3.32; Si -0.14 3.17 -1.10; Si 1.12 1.05 -2.99; Si -0.99 -3.03 -1.15; O 2.43 0.29 -2.42; O 0.25 -3.45 -0.22; O -0.08 0.09 -3.49; O 0.59 3.44 0.31"}, "highest_top": {"distance_from_the_lowest_site_Å": 10.3, "film's_bonds_changed_since_then": "none", "neighbours_Å": "O 2.21, O 2.32, O 2.49", "guest's_Bader_charge_e": 0.73, "cell's_moment_μB": 0, "highest_filled_level": {"over_the_film's_valence_edge_eV": -0.39, "share_on_the_guest": 0.63}, "lowest_empty_level": {"over_the_film's_valence_edge_eV": 4.48, "share_on_the_guest": 0.43}, "film's_strain_energy_eV": 0.43, "atoms_within_3.6_Å_of_the_guest_xyz": "O -1.33 -1.54 0.87; O 1.03 1.85 -0.96; O 2.29 -0.39 -0.90; O -2.43 0.67 1.32; O -1.26 2.64 -0.07; Si 2.53 1.22 -1.02; O 0.68 -2.12 -2.03; Si -0.36 -2.74 1.44; Si -0.21 2.87 -1.29; Si -2.82 -0.88 1.11; O 0.79 -2.11 2.36; Si 2.20 -1.58 -2.03; O 0.34 -3.38 0.15; Si -2.57 2.21 0.81"}, "hops": [{"top_eV": 0.39, "neighbours_at_the_top_Å": "O 2.35, O 2.53, O 2.54, O 2.59, O 2.70, Si 2.75", "next_site_eV": 0.28, "neighbours_there_Å": "O 2.35, O 2.37, O 2.65", "guest_moves_Å": 3.3, "film's_largest_move_Å": 0.1}, {"top_eV": 0.42, "neighbours_at_the_top_Å": "O 2.34, O 2.36", "next_site_eV": 0.24, "neighbours_there_Å": "O 2.33, O 2.44, O 2.45", "guest_moves_Å": 5.0, "film's_largest_move_Å": 0.2, "lesser_sites_passed": 2}, {"top_eV": 0.38, "neighbours_at_the_top_Å": "O 2.30, O 2.38, O 2.43, O 2.46", "next_site_eV": 0.3, "neighbours_there_Å": "O 2.44, O 2.53, O 2.55", "guest_moves_Å": 5.8, "film's_largest_move_Å": 0.3, "lesser_sites_passed": 2}, {"top_eV": 0.42, "neighbours_at_the_top_Å": "O 2.49, O 2.67, O 2.69", "next_site_eV": 0.11, "neighbours_there_Å": "O 2.53, O 2.55, O 2.61, O 2.61", "guest_moves_Å": 3.1, "film's_largest_move_Å": 0.3}, {"top_eV": 0.44, "neighbours_at_the_top_Å": "O 2.24, O 2.53, O 2.61", "next_site_eV": 0.06, "neighbours_there_Å": "O 2.34, O 2.39, O 2.62, O 2.67", "guest_moves_Å": 3.8, "film's_largest_move_Å": 0.5}, {"top_eV": 0.44, "neighbours_at_the_top_Å": "O 2.21, O 2.32, O 2.49", "next_site_eV": 0.18, "neighbours_there_Å": "O 2.51, O 2.52", "guest_moves_Å": 5.8, "film's_largest_move_Å": 0.3}], "film's_bonds_changed_at_the_end": "none", "lasting_change_in_the_film_eV": 0.0}}, "cell 2": {"search": "131 pulls and 9 bands met 21 sites and 12 converged saddles, in 3,335 force calls, until nothing was left to try.", "barrier_eV": {"r²SCAN": 0.61, "r²SCAN+rVV10": 0.67, "PBEsol": 0.57, "HSE06": 0.54, "DD-PBE0": 0.61}, "r²SCAN": {"lowest_site": {"film's_bonds_changed": "none", "neighbours_Å": "O 2.38, O 2.48, O 2.51, O 2.62", "guest's_Bader_charge_e": 0.75, "cell's_moment_μB": 0, "highest_filled_level": {"over_the_film's_valence_edge_eV": -0.51, "share_on_the_guest": 0.66}, "lowest_empty_level": {"over_the_film's_valence_edge_eV": 4.49, "share_on_the_guest": 0.4}, "film's_strain_energy_eV": 0.31, "atoms_within_3.6_Å_of_the_guest_xyz": "O 0.51 1.84 1.43; O -2.02 -1.32 0.61; O 0.79 1.00 -2.16; O 0.51 -2.35 -1.02; O 2.71 -0.02 -0.73; O -0.97 -0.89 -2.56; Si -1.52 -1.52 2.16; O -0.07 -2.20 2.18; Si 2.42 1.06 -1.90; Si -0.73 -2.42 -2.09; O -1.52 -0.08 2.93; O 1.72 -0.08 2.85; Si -0.08 0.23 -3.33; Si 1.67 1.51 2.56; Si -0.56 3.11 1.56; O -1.22 3.36 0.11"}, "highest_top": {"distance_from_the_lowest_site_Å": 8.7, "film's_bonds_changed_since_then": "none", "neighbours_Å": "O 2.44, O 2.46", "guest's_Bader_charge_e": 0.78, "cell's_moment_μB": 0, "lowest_empty_level": {"over_the_film's_valence_edge_eV": 3.56, "share_on_the_guest": 0.6}, "film's_strain_energy_eV": 0.54, "atoms_within_3.6_Å_of_the_guest_xyz": "O 0.62 -1.94 -1.34; O -1.24 2.08 0.37; O -2.71 0.01 0.15; O -1.83 0.44 -2.22; Si -2.68 -0.63 -1.35; O -1.96 -2.07 -1.18; O -0.20 -1.76 2.69; Si -2.78 1.55 0.62; Si -0.67 -3.02 -1.22; Si 1.48 -1.76 -2.75; Si -0.53 3.36 1.14; O -0.62 0.56 3.50"}, "hops": [{"top_eV": 0.58, "neighbours_at_the_top_Å": "O 2.21, O 2.42, O 2.42, O 2.63", "next_site_eV": 0.11, "neighbours_there_Å": "O 2.57, O 2.58, O 2.59", "guest_moves_Å": 5.1, "film's_largest_move_Å": 0.3}, {"top_eV": 0.5, "neighbours_at_the_top_Å": "O 2.14, O 2.26, O 2.44", "next_site_eV": 0.4, "neighbours_there_Å": "O 2.33, O 2.52, O 2.58", "guest_moves_Å": 3.3, "film's_largest_move_Å": 0.3}, {"top_eV": 0.61, "neighbours_at_the_top_Å": "O 2.44, O 2.46", "next_site_eV": 0.43, "neighbours_there_Å": "O 2.39, O 2.45", "guest_moves_Å": 2.7, "film's_largest_move_Å": 0.1, "lesser_sites_passed": 1}], "film's_bonds_changed_at_the_end": "none", "lasting_change_in_the_film_eV": 0.0}}, "cell 3": {"search": "247 pulls and 9 bands met 31 sites and 9 converged saddles, in 4,808 force calls, of which the last 3,572 gained little or nothing.", "barrier_eV": {"r²SCAN": 0.45, "r²SCAN+rVV10": 0.45, "PBEsol": 0.48, "HSE06": 0.45, "DD-PBE0": 0.56}, "r²SCAN": {"lowest_site": {"film's_bonds_changed": "none", "neighbours_Å": "O 2.32, O 2.47, O 2.49, O 2.49", "guest's_Bader_charge_e": 0.77, "cell's_moment_μB": 0, "highest_filled_level": {"over_the_film's_valence_edge_eV": -0.55, "share_on_the_guest": 0.64}, "lowest_empty_level": {"over_the_film's_valence_edge_eV": 4.21, "share_on_the_guest": 0.5}, "film's_strain_energy_eV": 0.34, "atoms_within_3.6_Å_of_the_guest_xyz": "O -2.08 -0.92 0.47; O 1.71 0.52 1.71; O 0.56 2.39 0.46; O -0.86 0.96 -2.13; Si 1.85 2.10 1.39; O -1.18 -0.08 2.96; Si -2.41 -0.70 2.10; Si 0.45 1.71 -2.80; O 1.72 0.72 -2.77; Si -3.20 -1.33 -0.70; O 2.06 -1.94 2.19; O -2.90 -0.54 -2.04"}, "highest_top": {"distance_from_the_lowest_site_Å": 7.4, "film's_bonds_changed_since_then": "none", "neighbours_Å": "O 2.45, O 2.61", "guest's_Bader_charge_e": 0.79, "cell's_moment_μB": 0, "lowest_empty_level": {"over_the_film's_valence_edge_eV": 3.47, "share_on_the_guest": 0.58}, "film's_strain_energy_eV": 0.4, "atoms_within_3.6_Å_of_the_guest_xyz": "O 0.65 0.30 2.34; O -1.28 -0.36 -2.24; O -2.28 -1.85 -0.24; O 2.09 -1.53 1.44; O -1.20 2.55 -0.98; Si -2.63 -0.77 -1.42; O -3.00 0.59 -0.64; O 0.70 2.72 1.38; Si 0.01 1.80 2.56; O -1.58 1.59 2.43; Si 1.71 -0.84 2.85; O 0.06 1.77 -3.10"}, "hops": [{"top_eV": 0.45, "neighbours_at_the_top_Å": "O 2.45, O 2.61", "next_site_eV": 0.23, "neighbours_there_Å": "O 2.27, O 2.30", "guest_moves_Å": 7.9, "film's_largest_move_Å": 0.2, "lesser_sites_passed": 5}, {"top_eV": 0.38, "top_is": "a site with next to no barrier beside it", "neighbours_at_the_top_Å": "O 2.56, O 2.58", "next_site_eV": 0.38, "neighbours_there_Å": "O 2.56, O 2.58", "guest_moves_Å": 2.4, "film's_largest_move_Å": 0.3}], "film's_bonds_changed_at_the_end": "none", "lasting_change_in_the_film_eV": 0.0}}, "cell 4": {"search": "161 pulls and 7 bands met 21 sites and 13 converged saddles, in 4,484 force calls, of which the last 3,834 gained little or nothing.", "barrier_eV": {"r²SCAN": 0.68, "r²SCAN+rVV10": 0.74, "PBEsol": 0.58, "HSE06": 0.52, "DD-PBE0": 0.56}, "r²SCAN": {"lowest_site": {"film's_bonds_changed": "none", "neighbours_Å": "O 2.48, O 2.60", "guest's_Bader_charge_e": 0.79, "cell's_moment_μB": 0, "lowest_empty_level": {"over_the_film's_valence_edge_eV": 4.07, "share_on_the_guest": 0.5}, "film's_strain_energy_eV": 0.31, "atoms_within_3.6_Å_of_the_guest_xyz": "O -0.99 -0.91 2.08; O 2.58 0.12 0.22; O -2.42 -0.95 -0.97; O 0.96 1.52 -2.17; O 0.69 2.62 1.08; O 1.71 -2.06 1.29; O -1.67 1.15 -2.19; O -1.81 1.95 1.55; Si -0.43 2.41 2.22; O 0.16 1.18 3.12; Si -0.48 2.22 -2.49; Si 2.93 -0.98 1.41; O 0.10 -3.41 -0.37; Si -0.49 -0.24 3.51"}, "highest_top": {"distance_from_the_lowest_site_Å": 10.2, "film's_bonds_changed_since_then": "none", "neighbours_Å": "O 2.40, O 2.41", "guest's_Bader_charge_e": 0.79, "cell's_moment_μB": 0, "lowest_empty_level": {"over_the_film's_valence_edge_eV": 3.34, "share_on_the_guest": 0.63}, "film's_strain_energy_eV": 0.38, "atoms_within_3.6_Å_of_the_guest_xyz": "O -0.97 2.16 -0.42; O -1.43 -1.65 -1.02; O 0.64 -2.65 0.06; Si -1.45 1.91 -1.98; Si -0.95 -2.98 -0.18; O -2.23 0.51 -2.15; O -0.03 1.65 -2.68; Si -2.08 -1.07 -2.42; O 2.87 -1.68 -0.90; Si 2.25 -2.65 0.27; O -1.66 -2.86 1.27; Si -1.64 3.07 0.76"}, "hops": [{"top_eV": 0.42, "neighbours_at_the_top_Å": "O 2.39, O 2.62, O 2.69", "next_site_eV": 0.26, "neighbours_there_Å": "O 2.33, O 2.41, O 2.50", "guest_moves_Å": 5.0, "film's_largest_move_Å": 0.2, "lesser_sites_passed": 1}, {"top_eV": 0.54, "neighbours_at_the_top_Å": "O 2.38, O 2.48", "next_site_eV": 0.16, "neighbours_there_Å": "O 2.48, O 2.51, O 2.57, O 2.59", "guest_moves_Å": 6.5, "film's_largest_move_Å": 0.2, "lesser_sites_passed": 1}, {"top_eV": 0.5, "neighbours_at_the_top_Å": "O 2.46, O 2.52, O 2.69", "next_site_eV": 0.41, "neighbours_there_Å": "O 2.40, O 2.46, O 2.65", "guest_moves_Å": 4.3, "film's_largest_move_Å": 0.3}, {"top_eV": 0.63, "neighbours_at_the_top_Å": "O 2.36, O 2.67, O 2.68", "next_site_eV": 0.21, "neighbours_there_Å": "O 2.28, O 2.33, O 2.54, O 2.67", "guest_moves_Å": 3.3, "film's_largest_move_Å": 0.2}, {"top_eV": 0.68, "neighbours_at_the_top_Å": "O 2.40, O 2.41", "next_site_eV": 0.4, "neighbours_there_Å": "O 2.35, O 2.38", "guest_moves_Å": 4.0, "film's_largest_move_Å": 0.2}], "film's_bonds_changed_at_the_end": "none", "lasting_change_in_the_film_eV": 0.0}}}, "run_times": ["further relaxations at one charge, in r²SCAN at the searches' cutoff, in our DFT code, 3 runs (109 atoms): 41 to 84 s each on one H200.", "a stretch of the search for hops, in r²SCAN at the searches' cutoff, in our DFT code, 3 runs (109 atoms): 329 to 486 s each on one H200.", "single points in r²SCAN, with the search for lower states, in our DFT code, 10 runs (108 to 109 atoms): 93 to 249 s each on 8 vCPUs (AMD EPYC).", "single points in r²SCAN, then r²SCAN+rVV10, then PBEsol, with the search for lower states, in our DFT code, 12 runs (109 atoms): 72 to 112 s each on 8 vCPUs (AMD EPYC).", "single points in HSE06, then DD-PBE0, with the search for lower states, in our DFT code, 12 runs (109 atoms): 15 to 30 s each on one H200.", "relaxations of the film with the guest taken out, in r²SCAN at the searches' cutoff, in our DFT code, 4 runs (108 atoms): 64 to 115 s each on 4 vCPUs (AMD EPYC).", "single point with r²SCAN, then the RPA, in our DFT code, 3 runs (109 atoms): 49 to 53 s each on one H200.", "further relaxations at one charge, in r²SCAN at the searches' cutoff, in our DFT code (109 atoms): 46 s on one H100.", "a stretch of the search for hops, in r²SCAN at the searches' cutoff, in our DFT code (109 atoms): 438 s on one H100.", "bands that could complete a lower chain, in r²SCAN at the searches' cutoff, in our DFT code (109 atoms): 19 s on one H100."]}